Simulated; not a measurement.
{"formula": "CsRb2BO3", "space_group": "Pmmn", "property": "band gap", "method": {"name": "HSE06, without phonons or spin–orbit coupling, but for the values that name the coupling", "program": "dft", "known_error": "In our tests on 150 semiconductors to which it gave 1 to 4 eV, HSE06 missed the measured gap by 0.3 eV on average, and was up to about 1 eV too narrow in ionic ones."}, "notes": ["Coordinates of k are in the reciprocal axes of the conventional cell."], "structure": {"origin_choice": 2, "cell": {"a": 6.247, "b": 7.112, "c": 6.432}, "sites": [["Cs", "2a", 0.25, 0.25, 0.0786], ["Rb", "4e", 0.25, 0.5186, 0.6233], ["B", "2b", 0.25, 0.75, 0.1825], ["O", "2b", 0.25, 0.75, 0.9668], ["O", "4f", 0.5575, 0.25, 0.7064]], "relaxed_in": "r²SCAN", "starting_structure": "a calculated one, made by putting other elements into a structure from the Materials Project or the Crystallography Open Database and relaxing it with the learned potential PET-OMat"}, "values": {"band_gap_eV": 3.98, "gap_type": "indirect", "valence_top_at": "zone-boundary point k = (0, 0, 0.5)", "conduction_bottom_at": "Γ", "least_direct_gap_eV": 4.03, "least_direct_gap_at": "Γ", "band_gap_with_spin_orbit_eV": 3.98}, "ground_state": {"method": "r²SCAN", "program": "dft", "energy_above_hull_meV_per_atom": 18, "band_gap_eV": 3.06, "magnetic_order": "none"}, "notes_on_the_results": {"notes": ["Spin–orbit coupling doesn't change the gap in r²SCAN on this structure, and so is taken not to change HSE06's."]}, "run_times": {"this_property": ["HSE06 single point with band energies (14 atoms, 3×3×3 k-mesh, bands at 7 k-points): 10 s on 16 vCPUs (AMD EPYC).", "r²SCAN+SOC single point with band energies (14 atoms, 36 k-points, with a search for the band edges over many further k-points): 11 s on 16 vCPUs (Intel Xeon).", "Together these used 5.6 vCPU-minutes.", "Of these, the runs added for a study of the band edges with spin–orbit coupling (methods run: r²SCAN+SOC) used 2.9 vCPU-minutes.", "A calculation may also rest on runs that weren't added for it."]}}